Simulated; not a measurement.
{"formula": "C8H13BaCoNO10", "space_group": "P-1", "property": "Bader charges", "method": {"name": "r²SCAN+U+rVV10 (U = 2.3 eV on Co), with Bader's analysis of the density", "program": "our DFT code", "known_error": "In our tests on over 100 crystals, our DFT code's and VASP's mean charges of an element differed by 0.01 e in the median, and by about 0.3 e at most, in perchlorates, where our DFT code's match a calculation with all the electrons."}, "notes": ["Sites are numbered by element in the order of the structure's list, and are given only where an element's atoms differ by 0.05 e or more.", "A Bader charge is not an oxidation state: in a salt it's usually smaller, and in an alloy it also counts how the atoms share the space.", "Our own script averages the atoms' charges, and gives any maximum of the density on a bond between two like atoms of a non-metal or metalloid to those atoms.", "The remaining notes are on the crystal's structure and ground state.", "In our tests on oxides, the gap in r²SCAN with a U missed measured ones by 0.5 eV on average, and was about as often too wide as too narrow.", "r²SCAN+U+rVV10 can choose the wrong magnetic order, or give one to a crystal that really has none."], "caution": "The crystal's structure or ground state is in some doubt; see the notes after the results.", "values": {"mean_charges_e": {"Ba": 1.72, "Co": 1.41, "C": 0.96, "O": -1.28, "N": -1.12, "H": 0.24}, "charges_of_unlike_sites_e": {"C1": 1.69, "C2": -0.05, "C3": 1.72, "C4": 0.29, "C5": 1.73, "C6": 1.72, "C7": 0.3, "C8": 0.3, "O1": -1.29, "O2": -1.24, "O3": -1.28, "O4": -1.28, "O5": -1.27, "O6": -1.28, "O7": -1.28, "O8": -1.28, "O9": -1.29, "O10": -1.3, "H1": 0.62, "H2": 0.6, "H3": 0.62, "H4": 0.64, "H5": 0.06, "H6": 0.04, "H7": 0.06, "H8": 0.09, "H9": 0.1, "H10": 0.11, "H11": 0.05, "H12": 0.07, "H13": 0.04}, "mean_basin_volumes_Å3": {"Ba": 24.3, "Co": 10.0, "C": 6.5, "O": 15.9, "N": 8.9, "H": 4.6}}, "structure": {"cell": {"a": 9.278, "b": 9.501, "c": 9.546, "alpha": 61.59, "beta": 62.6, "gamma": 63.8}, "sites": [["Ba", "2i", 0.25, 0.1417, 0.0178], ["Co", "2i", 0.1844, 0.9244, 0.708], ["C", "2i", 0.0396, 0.7748, 0.3162], ["C", "2i", 0.1987, 0.6346, 0.2957], ["C", "2i", 0.2012, 0.5864, 0.9254], ["C", "2i", 0.3556, 0.5699, 0.7723], ["C", "2i", 0.3971, 0.8616, 0.3987], ["C", "2i", 0.4262, 0.8476, 0.8555], ["C", "2i", 0.4886, 0.2611, 0.4934], ["C", "2i", 0.4841, 0.2864, 0.2248], ["O", "2i", 0.0531, 0.9236, 0.2352], ["O", "2i", 0.0123, 0.1875, 0.3292], ["O", "2i", 0.1137, 0.733, 0.9275], ["O", "2i", 0.1008, 0.2524, 0.5914], ["O", "2i", 0.1304, 0.4321, 0.7366], ["O", "2i", 0.1653, 0.4568, 0.0387], ["O", "2i", 0.2678, 0.9668, 0.4595], ["O", "2i", 0.3044, 0.9688, 0.8098], ["O", "2i", 0.4386, 0.8591, 0.2561], ["O", "2i", 0.48, 0.8352, 0.9599], ["N", "2i", 0.422, 0.7146, 0.6857], ["H", "2i", 0.018, 0.4654, 0.8162], ["H", "2i", -0.0193, 0.294, 0.3408], ["H", "2i", 0.1148, 0.3842, 0.6755], ["H", "2i", 0.0922, 0.1089, 0.3922], ["H", "2i", 0.1743, 0.5141, 0.3763], ["H", "2i", 0.2511, 0.644, 0.1642], ["H", "2i", 0.2912, 0.6515, 0.3225], ["H", "2i", 0.3116, 0.5622, 0.6884], ["H", "2i", 0.3611, 0.2653, 0.3104], ["H", "2i", 0.3866, 0.2066, 0.5381], ["H", "2i", 0.4294, 0.3786, 0.5185], ["H", "2i", 0.451, 0.4517, 0.809], ["H", "2i", 0.457, 0.4073, 0.1272]], "relaxed_in": "r²SCAN+U+rVV10 (U = 2.3 eV on Co)", "starting_structure": "a measured one from the Crystallography Open Database"}, "ground_state": {"method": "r²SCAN+U+rVV10", "program": "our DFT code", "energy_above_hull_meV_per_atom": 107, "magnetic_order": "ferromagnetic", "kind_of_order_is_decided_in_this_method": false}, "notes_on_the_results": {"notes": ["The remaining notes are on the crystal's structure and ground state.", "The crystal's relaxation moved far from the starting structure.", "Its volume ends 8% smaller than in the measured structure from which it began.", "The lowest calculated mixture of competing phases rests on the fitted energy of Co, with which that metal's compounds are usually off by 0.1 eV for each of its atoms, and seldom by over 0.3. Alloys and other metal-rich compounds of Co are left out in r²SCAN+U+rVV10, and one of them might lower the mixture.", "The magnetic order is undecided, since the lowest states are too close to rank with confidence.", "The gap depends on the order: in r²SCAN+U+rVV10 and on the same k-points, another state, with opposed spins and no net moment, has a gap that is 0.16 eV wider."]}, "run_times": {"this_property": ["Our DFT code, r²SCAN+U+rVV10 single point with Bader charges (68 atoms, 4×4×4 k-mesh, spin-polarised): 4.0 min on 16 vCPUs (Intel Xeon)."]}}